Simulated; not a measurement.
{"formula": "Cu2CrS4", "space_group": "Imma", "property": "relaxed structure and formation energy", "method": {"name": "r²SCAN", "program": "dft", "known_error": "On magnetic metals in our tests, it missed measured formation enthalpies by 0.08 eV per atom and volumes by 2% on average. Its competing phases and elements may have used any of our builds. Put on one zero, their energies agreed within 0.13 meV per atom in nine of ten, but about one magnetic run in fifty ended in another state."}, "notes": ["A learned potential took the relaxation's first steps, and DFT finished it. No distortion of lower symmetry was looked for, except any that an order of spins or orbitals brings, so the crystal may be unstable against one.", "The hull is built from a list of measured and predicted phases of these elements, in the same method. Most of those were relaxed by a learned potential and then loosely by DFT, which in a few left the potential's cell as it was.", "In our tests the cohesive energies of 22 transition metals missed by 0.4 eV per atom on average, and a compound carries its elements' errors in proportion.", "The states at the Fermi level are averaged over about 0.1 eV.", "A label such as Cu1 counts that element's sites, in the structure's order.", "The formation energy is relative to fcc Cu, antiferromagnetic bcc Cr and orthorhombic S₈.", "Without a U, r²SCAN can turn an insulating sulfide or selenide with moments into a metal, as r²SCAN did GaV₄S₈ in our tests, though most such metals had no gap in HSE06 either.", "r²SCAN can give a metal moments that are too large, or that the real one lacks, and can choose the wrong order."], "caution": "Some of these results are doubtful; see the notes after them.", "structure": {"cell": {"a": 6.823, "b": 7.021, "c": 9.766}, "sites": [["Cu", "4a", 0, 0, 0], ["Cu", "4e", 0, 0.25, 0.6269], ["Cr", "4c", 0.25, 0.25, 0.25], ["S", "8h", 0, 0.0163, 0.2443], ["S", "8i", 0.2348, 0.25, 0.0078]], "relaxed_in": "r²SCAN", "before_relaxation": {"source": "a guess, made by putting other elements into a known structure and scaling its cell", "space_group": "Imma", "cell": {"a": 6.706, "b": 6.854, "c": 10.355}, "sites": [["Cu", "4a", 0, 0, 0], ["Cu", "4e", 0, 0.25, 0.6074], ["Cr", "4c", 0.25, 0.25, 0.25], ["S", "8h", 0, 0.0157, 0.2582], ["S", "8i", 0.228, 0.25, 0.023]]}}, "values": {"formation_energy_eV_per_atom": -0.488, "energy_above_hull_meV_per_atom": 83, "cohesive_energy_eV_per_atom": 3.79, "band_gap_eV": 0.0, "states_at_fermi_level_per_eV_per_atom": 0.53, "unenhanced_sommerfeld_coefficient_mJ_per_K2_per_mol_of_atoms": 1.25, "density_g_per_cm3": 4.36, "volume_Å3_per_atom": 16.71, "magnetic_order": "antiferromagnetic", "kind_of_order_is_decided_in_this_method": true, "net_moment_μB_per_formula_unit": 0.0, "dimensions_of_bonding": 3, "is_polar": false, "nearest_neighbours_Å": {"Cu–S": 2.24, "Cr–S": 2.37}, "neighbours": {"Cu1": "6 S (4 at 2.38 and 2 at 2.39 Å) [CuS₆ octahedron, angles 85 to 95°]", "Cu2": "4 S (2 at 2.24 and 2 at 2.25 Å) [CuS₄ tetrahedron]", "Cr": "6 S at 2.37 Å [CrS₆ octahedron, angles 87 to 93°]", "S1": "2 Cu at 2.25 and 2.39 Å and 2 Cr at 2.37 Å", "S2": "3 Cu (1 at 2.24 and 2 at 2.38 Å) and 1 Cr at 2.37 Å"}, "shortest_distances_of_other_pairs_Å": {"Cr–Cr": 3.41, "Cu–Cr": 3.46, "Cu–Cu": 3.51}, "lowest_mixture_of_other_formulas": [{"formula": "CuCr2S4", "space_group": "Fd-3m", "share_of_atoms": 0.5, "formation_energy_eV_per_atom": -0.89, "structure_is_from": "the Materials Project"}, {"formula": "CuS", "space_group": "R-3m", "share_of_atoms": 0.429, "formation_energy_eV_per_atom": -0.293, "structure_is_from": "our own calculations"}, {"formula": "S", "share_of_atoms": 0.071}], "energy_above_that_mixture_meV_per_atom": 83}, "notes_on_the_results": {"notes": ["Through its 6 S, Cu1 shares edges with 2 Cu and 4 Cr, and corners with 6 Cu (Cu–S–Cu 121 to 122°). Through its 4 S, Cu2 shares corners with 6 Cu (Cu–S–Cu 121 to 122°) and 6 Cr. Through its 6 S, Cr shares edges with 4 Cu and 2 Cr, and corners with 6 Cu.", "The CuS in the mixture lies 8 meV per atom below a measured form, which is in space group P6_3/mmc (COD 9009723).", "Another structure of this formula, one built by analogy with a form of Cu₂WS₄, in space group I-42m, lies 42 meV per atom above the crystal.", "In its magnetic order, a distortion shifts atoms by up to 0.03 Å, which is averaged out in the structure that is given."]}, "run_times": {"relaxation_and_ground_state": ["The learned potential PET-OMat, first guess at the structure, which DFT may not use (14 atoms): 12 s on 4 vCPUs (AMD EPYC).", "r²SCAN single point, 2 runs (14 atoms): 16 s (192 k-points, light settings) and 17 s (48 k-points, spin-polarised) on 4 vCPUs (AMD EPYC).", "r²SCAN single point, 17 runs (spin-polarised): from 8 s (14 atoms, 192 k-points, light settings) to 2.1 min (28 atoms, 256 k-points) on 16 vCPUs, summing to 12 min.", "r²SCAN relaxation, 5 runs (spin-polarised): from 19 s (14 atoms, 192 k-points, 6 steps) to 82 s (56 atoms, 54 k-points, 5 steps) on 16 vCPUs, summing to 4.3 min.", "r²SCAN single point with band energies (28 atoms, 256 k-points, bands at 161 k-points, spin-polarised): 3.9 min on 16 vCPUs (AMD EPYC).", "Together these used 5.4 vCPU-hours."]}}